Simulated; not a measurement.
{"formula": "Ba4Rh3O10", "space_group": "P2_1/c", "property": "electric field gradients and quadrupole couplings", "method": {"name": "r²SCAN", "program": "dft", "known_error": "In our tests on 74 crystals, none a known magnet or with a U, 83 quadrupole couplings lay typically 10% from the measured ones, but small ones can be far off, and in four salts with nearly degenerate d orbitals Fe's Mössbauer splittings were mostly 1.6 to 3 times too large."}, "notes": ["The gradients are for atoms at rest. Vzz is the tensor's principal value of largest size. A coupling is the size of eQVzz/h, for the isotope's tabulated quadrupole moment Q (Stone, IAEA, INDC(NDS)-0833, 2021). A site's number counts its element's sites in the structure's order.", "The gradients are those of the magnetic state, whose order, uneven filling of the orbitals or slight distortion can give a site a gradient or an asymmetry that the structure's symmetry forbids. Where it makes a site's atoms differ, the largest is given. An NQR line leaves out the hyperfine field of that order, which would split it.", "The remaining notes are on the crystal's structure and ground state.", "Without a U, r²SCAN can turn an insulating oxide or halide with moments into a metal.", "r²SCAN can give a metal moments that are too large, or that the real one lacks, and can choose the wrong order."], "caution": "Some of these results are doubtful; see the notes after them.", "structure": {"cell": {"a": 7.256, "b": 13.183, "c": 5.74, "beta": 112.28}, "sites": [["Ba", "4e", 0.0713, 0.1392, 0.5246], ["Ba", "4e", 0.4763, 0.1052, 0.2296], ["Rh", "2a", 0, 0, 0], ["Rh", "4e", 0.2544, 0.6518, 0.6458], ["O", "4e", 0.0624, 0.1505, 0.0088], ["O", "4e", 0.2169, 0.5441, 0.3795], ["O", "4e", 0.2114, 0.5301, 0.8349], ["O", "4e", 0.2552, 0.7285, 0.9499], ["O", "4e", 0.4599, 0.1408, 0.7179]], "relaxed_in": "r²SCAN", "starting_structure": "a guess, made by putting other elements into another crystal's structure, and relaxing or resizing it with learned potentials"}, "values": {"sites": {"Ba1": {"Vzz_1e21_V_per_m2": 9.89, "asymmetry": 0.99, "isotope": "137Ba", "quadrupole_coupling_size_MHz": 56.4, "highest_NQR_line_MHz": 32.5}, "Ba2": {"Vzz_1e21_V_per_m2": 11.3, "asymmetry": 0.68, "isotope": "137Ba", "quadrupole_coupling_size_MHz": 64.4, "highest_NQR_line_MHz": 34.6}, "Rh1": {"Vzz_1e21_V_per_m2": -7.67, "asymmetry": 0.33}, "Rh2": {"Vzz_1e21_V_per_m2": 7.57, "asymmetry": 0.72}, "O1": {"Vzz_1e21_V_per_m2": -8.44, "asymmetry": 0.44, "Vzz_axis": "at 90° to its shortest bond (to Rh)", "isotope": "17O", "quadrupole_coupling_size_MHz": 5.23, "highest_NQR_line_MHz": 1.51}, "O2": {"Vzz_1e21_V_per_m2": -10.3, "asymmetry": 0.23, "Vzz_axis": "at 88° to its shortest bond (to Rh)", "isotope": "17O", "quadrupole_coupling_size_MHz": 6.38, "highest_NQR_line_MHz": 1.89}, "O3": {"Vzz_1e21_V_per_m2": -7.78, "asymmetry": 0.14, "Vzz_axis": "at 86° to its shortest bond (to Rh)", "isotope": "17O", "quadrupole_coupling_size_MHz": 4.82, "highest_NQR_line_MHz": 1.44}, "O4": {"Vzz_1e21_V_per_m2": 11.2, "asymmetry": 0.15, "Vzz_axis": "towards a neighbouring Rh", "isotope": "17O", "quadrupole_coupling_size_MHz": 6.95, "highest_NQR_line_MHz": 2.07}, "O5": {"Vzz_1e21_V_per_m2": 10.0, "asymmetry": 0.29, "Vzz_axis": "towards a neighbouring Rh", "isotope": "17O", "quadrupole_coupling_size_MHz": 6.21, "highest_NQR_line_MHz": 1.83}}}, "ground_state": {"method": "r²SCAN", "program": "dft", "energy_above_hull_meV_per_atom": 0, "magnetic_order": "ferromagnetic", "kind_of_order_is_decided_in_this_method": false}, "notes_on_the_results": {"notes": ["By Löwdin's projections, O2's p orbital along the axis of Vzz holds 1.79 electrons, and the two across it 1.55 each on average; O4's p orbital along the axis of Vzz holds 1.46 electrons, and the two across it 1.71 each on average; O5's p orbital along the axis of Vzz holds 1.45 electrons, and the two across it 1.72 each on average. These counts move charge from anions to cations, so they compare only between sites with like neighbours, and to about 0.03 electron. In our tests such counts followed large changes of a gradient, but not always those of about 10%.", "At Ba1, Ba2, Rh1 and Rh2, a coarser mesh of k-points may change the gradient by up to a quarter, or by 0.04 × 10²¹ V/m² where it is small.", "Where the asymmetry is near 1, Vzz's sign and axis say little.", "The remaining notes are on the crystal's structure and ground state.", "The magnetic order is undecided, since the lowest states are too close to rank with confidence.", "The ground state leaves out spin–orbit coupling, which is strong on Rh, and can change or remove the moments, and with them the order and any gap."]}, "run_times": {"this_property": ["r²SCAN single point with electric field gradients, 2 runs (34 atoms, spin-polarised): 99 s (108 k-points) and 3.1 min (210 k-points) on 16 vCPUs (AMD EPYC).", "r²SCAN single point (34 atoms, 192 k-points, spin-polarised): 3.8 min on 16 vCPUs (AMD EPYC).", "Together these used 2.3 vCPU-hours."]}}